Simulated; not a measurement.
{"formula": "Nb2CuGa", "space_group": "P4/mmm", "property": "relaxed structure and formation energy", "method": {"name": "r²SCAN", "program": "dft", "known_error": "On alloys and other crystals with few anions or none in our tests, it missed measured formation enthalpies by 0.05 eV per atom and volumes by 1.5% on average. Its competing phases and elements may have used any of our builds. Put on one zero, their energies agreed within 0.13 meV per atom in nine of ten, but about one magnetic run in fifty ended in another state."}, "notes": ["A learned potential took the relaxation's first steps, and DFT finished it. No distortion of lower symmetry was looked for, except any that an order of spins or orbitals brings, so the crystal may be unstable against one.", "The hull is built from a list of measured and predicted phases of these elements, in the same method. Most of those were relaxed by a learned potential and then loosely by DFT, which in a few left the potential's cell as it was.", "In our tests the cohesive energies of 22 transition metals missed by 0.4 eV per atom on average, and a compound carries its elements' errors in proportion.", "The states at the Fermi level are averaged over about 0.1 eV.", "The formation energy is relative to bcc Nb, fcc Cu and α-Ga.", "Our list of phases has no other structure of this formula, so none was compared."], "structure": {"cell": {"a": 3.987, "c": 3.916}, "sites": [["Nb", "2e", 0, 0.5, 0.5], ["Cu", "1a", 0, 0, 0], ["Ga", "1c", 0.5, 0.5, 0]], "relaxed_in": "r²SCAN", "before_relaxation": {"source": "a calculated one from the Alexandria database", "space_group": "P4/mmm", "cell": {"a": 4.021, "c": 3.945}, "sites": [["Nb", "2e", 0, 0.5, 0.5], ["Cu", "1a", 0, 0, 0], ["Ga", "1c", 0.5, 0.5, 0]]}}, "values": {"formation_energy_eV_per_atom": -0.182, "energy_above_hull_meV_per_atom": 106, "cohesive_energy_eV_per_atom": 5.08, "band_gap_eV": 0.0, "states_at_fermi_level_per_eV_per_atom": 0.46, "unenhanced_sommerfeld_coefficient_mJ_per_K2_per_mol_of_atoms": 1.08, "density_g_per_cm3": 8.51, "volume_Å3_per_atom": 15.57, "magnetic_order": "none", "dimensions_of_bonding": 3, "is_polar": false, "nearest_neighbours_Å": {"Nb–Cu": 2.79, "Nb–Ga": 2.79}, "neighbours": {"Nb": "4 Cu at 2.79 Å, 4 Ga at 2.79 Å and 4 Nb at 2.82 Å [cuboctahedron]", "Cu": "8 Nb at 2.79 Å and 4 Ga at 2.82 Å [cuboctahedron]", "Ga": "8 Nb at 2.79 Å and 4 Cu at 2.82 Å [cuboctahedron]"}, "shortest_distances_of_other_pairs_Å": {"Cu–Cu": 3.92, "Ga–Ga": 3.92}, "lowest_mixture_of_other_formulas": [{"formula": "Nb3Ga2", "space_group": "P4/mbm", "share_of_atoms": 0.625, "formation_energy_eV_per_atom": -0.449, "structure_is_from": "the Materials Project"}, {"formula": "NbCu2", "space_group": "P6/mmm", "share_of_atoms": 0.375, "formation_energy_eV_per_atom": -0.02, "structure_is_by_analogy": true}], "energy_above_that_mixture_meV_per_atom": 106}, "notes_on_the_results": {"notes": ["No lower state came from starting with parallel spins."]}, "run_times": {"relaxation_and_ground_state": ["The learned potential PET-MAD, first guess at the structure, which DFT may not use (4 atoms): 16 s on 4 vCPUs (AMD EPYC).", "r²SCAN single point, 4 runs (4 atoms): from 7 s (490 k-points, light settings) to 13 s (490 k-points, spin-polarised, light settings) on 4 vCPUs (Intel Xeon), summing to 39 s.", "r²SCAN relaxation (4 atoms, 588 k-points, 5 steps): 11 s on 4 vCPUs (Intel Xeon).", "r²SCAN relaxation (4 atoms, 3,380 k-points, 5 steps): 18 s on 16 vCPUs (Intel Xeon).", "r²SCAN single point with band energies (4 atoms, 686 k-points, bands at 307 k-points): 16 s on 4 vCPUs (Intel Xeon).", "Together these used 10 vCPU-minutes."]}}